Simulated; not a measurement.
{"formula": "Cr3MnB4", "space_group": "Pmm2", "property": "electric field gradients and quadrupole couplings", "method": {"name": "r²SCAN", "program": "dft", "known_error": "In our tests on 74 crystals, none a known magnet or with a U, 83 quadrupole couplings lay typically 10% from the measured ones, but small ones can be far off, and in four salts with nearly degenerate d orbitals Fe's Mössbauer splittings were mostly 1.6 to 3 times too large."}, "notes": ["The gradients are for atoms at rest. Vzz is the tensor's principal value of largest size. A coupling is the size of eQVzz/h, for the isotope's tabulated quadrupole moment Q (Stone, IAEA, INDC(NDS)-0833, 2021). A site's number counts its element's sites in the structure's order.", "The gradients are those of the magnetic state, whose order, uneven filling of the orbitals or slight distortion can give a site a gradient or an asymmetry that the structure's symmetry forbids. Where it makes a site's atoms differ, the largest is given. An NQR line leaves out the hyperfine field of that order, which would split it.", "The remaining notes are on the crystal's structure and ground state.", "r²SCAN puts the magnetic metals Cr, Fe and Co too low in energy beside many of their compounds, so one that has been made can seem unstable, most of all where that element is among its competing phases.", "r²SCAN can give a metal moments that are too large, or that the real one lacks, and can choose the wrong order."], "caution": "Some of these results are doubtful; see the notes after them.", "values": {"sites": {"Cr1": {"Vzz_1e21_V_per_m2": -1.74, "asymmetry": 0.67, "isotope": "53Cr", "quadrupole_coupling_size_MHz": 6.31, "highest_NQR_line_MHz": 3.38}, "Cr2": {"Vzz_1e21_V_per_m2": -1.46, "asymmetry": 0.65, "isotope": "53Cr", "quadrupole_coupling_size_MHz": 5.3, "highest_NQR_line_MHz": 2.83}, "Cr3": {"Vzz_1e21_V_per_m2": 2.07, "asymmetry": 0.68, "isotope": "53Cr", "quadrupole_coupling_size_MHz": 7.49, "highest_NQR_line_MHz": 4.03}, "Mn": {"Vzz_1e21_V_per_m2": 1.48, "asymmetry": 0.18, "isotope": "55Mn", "quadrupole_coupling_size_MHz": 11.8, "highest_NQR_line_MHz": 3.52}, "B1": {"Vzz_1e21_V_per_m2": -0.13, "asymmetry": 0.42, "Vzz_axis": "along c", "isotope": "11B", "quadrupole_coupling_size_MHz": 0.123, "highest_NQR_line_MHz": 0.064}, "B2": {"Vzz_1e21_V_per_m2": 0.06, "asymmetry": 0.34, "Vzz_axis": "along a", "isotope": "11B", "quadrupole_coupling_size_MHz": 0.061, "highest_NQR_line_MHz": 0.031}, "B3": {"Vzz_1e21_V_per_m2": 0.04}, "B4": {"Vzz_1e21_V_per_m2": 0.14, "asymmetry": 0.47, "Vzz_axis": "along c", "isotope": "11B", "quadrupole_coupling_size_MHz": 0.135, "highest_NQR_line_MHz": 0.07}}}, "structure": {"cell": {"a": 2.909, "b": 2.937, "c": 7.784}, "sites": [["Cr", "1a", 0, 0, 0], ["Cr", "1b", 0, 0.5, 0.4994], ["Cr", "1c", 0.5, 0, 0.2894], ["Mn", "1d", 0.5, 0.5, 0.7873], ["B", "1a", 0, 0, 0.7105], ["B", "1b", 0, 0.5, 0.208], ["B", "1c", 0.5, 0, 0.5784], ["B", "1d", 0.5, 0.5, 0.0772]], "relaxed_in": "r²SCAN", "starting_structure": "a guess, made by putting other elements into another crystal's structure, and relaxing or resizing it with learned potentials"}, "ground_state": {"method": "r²SCAN", "program": "dft", "energy_above_hull_meV_per_atom": 14, "magnetic_order": "antiferromagnetic"}, "notes_on_the_results": {"notes": ["By Löwdin's projections, B1's p orbital along the axis of Vzz holds 0.95 electrons, and the two across it 0.89 each on average; B2's p orbital along the axis of Vzz holds 0.83 electrons, and the two across it 0.91 each on average; B4's p orbital along the axis of Vzz holds 0.91 electrons, and the two across it 0.88 each on average. These counts move charge from anions to cations, so they compare only between sites with like neighbours, and to about 0.03 electron. In our tests an imbalance of under 0.2 electron followed the gradient poorly.", "At Cr1, Cr2, Cr3 and Mn, a coarser mesh of k-points may change the gradient by up to a quarter, or by 0.04 × 10²¹ V/m² where it is small.", "At B3 the asymmetry comes out as 0.20, with Vzz at 50° to its shortest bond (to B), and 11B's coupling and highest NQR line as 0.036 and 0.018 MHz. Only Vzz is given as a value, and it shows only that the gradient is near zero, since in a metal so small a one may be mostly the k-mesh's noise."]}, "run_times": {"this_property": ["r²SCAN single point with electric field gradients, 2 runs (16 atoms, spin-polarised): 4.4 min (630 k-points) and 8.4 min (1,344 k-points) on 16 vCPUs (AMD EPYC).", "r²SCAN single point (16 atoms, 700 k-points, spin-polarised): 4.9 min on 16 vCPUs (Intel Xeon).", "Together these used 4.7 vCPU-hours."]}}